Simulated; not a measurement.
{"formula": "Fr2KLaCl6", "space_group": "Fm-3m", "property": "electric field gradients and quadrupole couplings", "method": {"name": "r²SCAN+rVV10", "program": "dft", "known_error": "In our tests on 74 crystals, 83 quadrupole couplings of various elements lay typically 10% from the measured ones, and within 25% four times in five, though small ones can be far off."}, "notes": ["The gradients are for atoms at rest. Vzz is the tensor's principal value of largest size. A coupling is the size of eQVzz/h, for the isotope's tabulated quadrupole moment Q (Stone, IAEA, INDC(NDS)-0833, 2021).", "The values leave out spin–orbit coupling.", "The remaining notes are on the crystal's structure and ground state.", "Nearly all the compounds of Fr from which the hull is built are copies of like elements' compounds, so a missing competing phase is likelier than usual.", "The gap of a halide in r²SCAN+rVV10 is typically 25 to 35% too narrow, by our tests."], "structure": {"cell": {"a": 11.384}, "sites": [["Fr", "8c", 0.25, 0.25, 0.25], ["K", "4a", 0, 0, 0], ["La", "4b", 0.5, 0.5, 0.5], ["Cl", "24e", 0.2578, 0, 0]], "relaxed_in": "r²SCAN+rVV10", "starting_structure": "a guess, made by putting other elements into another crystal's structure, with its cell estimated from like compounds, by learned potentials and a fit to DFT's volumes"}, "values": {"sites": {"Fr": {"Vzz_1e21_V_per_m2": 0.0}, "K": {"Vzz_1e21_V_per_m2": 0.0}, "La": {"Vzz_1e21_V_per_m2": 0.0}, "Cl": {"Vzz_1e21_V_per_m2": 0.41, "asymmetry": 0.0, "Vzz_axis": "along ⟨100⟩ (along its bonds to K and La)", "isotope": "35Cl", "quadrupole_coupling_size_MHz": 0.815, "highest_NQR_line_MHz": 0.407}}}, "ground_state": {"method": "r²SCAN+rVV10", "program": "dft", "energy_above_hull_meV_per_atom": 30, "magnetic_order": "none"}, "notes_on_the_results": {"notes": ["Among the atoms of Cl, Vzz lies along 3 different directions.", "By Löwdin's projections, Cl's p orbital along the axis of Vzz holds 1.82 electrons, and the two across it 1.90 each on average. These counts move charge from anions to cations, so they compare only between sites with like neighbours, and to about 0.03 electron. In our tests an imbalance of under 0.2 electron followed the gradient poorly."]}, "run_times": {"this_property": ["r²SCAN+rVV10 single point with electric field gradients (10 atoms, 5×5×5 k-mesh): 20 s on 4 vCPUs (Intel Xeon).", "r²SCAN+rVV10 single point (10 atoms, 5×5×5 k-mesh): 24 s on 4 vCPUs (Intel Xeon).", "Together these used 2.9 vCPU-minutes."]}}